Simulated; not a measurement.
{"formula": "Na4V2(PO4)3", "space_group": "Cc", "property": "electric field gradients and quadrupole couplings", "method": {"name": "r²SCAN+U (U = 1 eV on V)", "program": "dft", "known_error": "In our tests on 74 crystals, none a known magnet or with a U, 83 quadrupole couplings lay typically 10% from the measured ones, but small ones can be far off, and in four salts with nearly degenerate d orbitals Fe's Mössbauer splittings were mostly 1.6 to 3 times too large."}, "notes": ["The gradients are for atoms at rest. Vzz is the tensor's principal value of largest size. A coupling is the size of eQVzz/h, for the isotope's tabulated quadrupole moment Q (Stone, IAEA, INDC(NDS)-0833, 2021). A site's number counts its element's sites in the structure's order.", "The gradients are those of the magnetic state, whose order, uneven filling of the orbitals or slight distortion can give a site a gradient or an asymmetry that the structure's symmetry forbids. Where it makes a site's atoms differ, the largest is given. An NQR line leaves out the hyperfine field of that order, which would split it.", "The remaining notes are on the crystal's structure and ground state.", "The crystal's structure is within 0.1 Å of space group R-3c.", "r²SCAN+U can choose the wrong magnetic order, or give one to a crystal that really has none.", "With a U, an order of the d orbitals can distort a crystal far more than it really does."], "caution": "Some of these results are doubtful; see the notes after them.", "structure": {"cell": {"a": 15.05, "b": 8.949, "c": 8.76, "beta": 123.51}, "sites": [["Na", "4a", 0, 0.0678, 0], ["Na", "4a", 0.0679, 0.2503, 0.387], ["Na", "4a", 0.1373, 0.4303, 0.7745], ["Na", "4a", 0.3165, 0.1124, 0.6367], ["V", "4a", 0.2143, 0.2505, 0.2421], ["V", "4a", 0.4223, 0.2499, 0.0335], ["P", "4a", 0.1692, 0.1005, 0.8385], ["P", "4a", 0.3185, 0.4524, 0.6387], ["P", "4a", 0.467, 0.1018, 0.4358], ["O", "4a", 0.0582, 0.3286, 0.1174], ["O", "4a", 0.079, 0.1714, 0.6571], ["O", "4a", 0.1589, 0.0717, 0.3193], ["O", "4a", 0.1613, 0.1399, 0.0006], ["O", "4a", 0.2364, 0.3535, 0.4772], ["O", "4a", 0.2553, 0.4508, 0.1907], ["O", "4a", 0.2736, 0.1571, 0.869], ["O", "4a", 0.363, 0.1603, 0.4066], ["O", "4a", 0.3839, 0.4508, 0.0911], ["O", "4a", 0.3995, 0.3509, 0.799], ["O", "4a", 0.4751, 0.1422, 0.2742], ["O", "4a", 0.4766, 0.0702, 0.9546]], "relaxed_in": "r²SCAN+U (U = 1 eV on V)", "starting_structure": "a calculated one from the Materials Cloud three-dimensional crystals database, as copied in the data set Massive Atomic Diversity"}, "values": {"sites": {"Na1": {"Vzz_1e21_V_per_m2": -0.95, "asymmetry": 0.05, "Vzz_axis": "at 64° to its shortest bond (to O)", "isotope": "23Na", "quadrupole_coupling_size_MHz": 2.39, "highest_NQR_line_MHz": 1.2}, "Na2": {"Vzz_1e21_V_per_m2": -1.06, "asymmetry": 0.01, "Vzz_axis": "at 42° to its shortest bond (to O)", "isotope": "23Na", "quadrupole_coupling_size_MHz": 2.66, "highest_NQR_line_MHz": 1.33}, "Na3": {"Vzz_1e21_V_per_m2": -1.03, "asymmetry": 0.13, "Vzz_axis": "at 63° to its shortest bond (to O)", "isotope": "23Na", "quadrupole_coupling_size_MHz": 2.59, "highest_NQR_line_MHz": 1.3}, "Na4": {"Vzz_1e21_V_per_m2": -0.98, "asymmetry": 0.17, "Vzz_axis": "at 35° to its shortest bond (to O)", "isotope": "23Na", "quadrupole_coupling_size_MHz": 2.47, "highest_NQR_line_MHz": 1.24}, "V1": {"Vzz_1e21_V_per_m2": 3.49, "asymmetry": 0.78, "isotope": "51V", "quadrupole_coupling_size_MHz": 4.39, "highest_NQR_line_MHz": 0.88}, "V2": {"Vzz_1e21_V_per_m2": 3.59, "asymmetry": 0.93, "isotope": "51V", "quadrupole_coupling_size_MHz": 4.51, "highest_NQR_line_MHz": 0.876}, "P1": {"Vzz_1e21_V_per_m2": 0.41, "asymmetry": 0.94}, "P2": {"Vzz_1e21_V_per_m2": -0.42, "asymmetry": 0.97}, "P3": {"Vzz_1e21_V_per_m2": -0.42, "asymmetry": 0.57}, "O1": {"Vzz_1e21_V_per_m2": 8.94, "asymmetry": 0.06, "isotope": "17O", "quadrupole_coupling_size_MHz": 5.53, "highest_NQR_line_MHz": 1.66}, "O2": {"Vzz_1e21_V_per_m2": 9.03, "asymmetry": 0.12, "isotope": "17O", "quadrupole_coupling_size_MHz": 5.59, "highest_NQR_line_MHz": 1.67}, "O3": {"Vzz_1e21_V_per_m2": 8.96, "asymmetry": 0.12, "isotope": "17O", "quadrupole_coupling_size_MHz": 5.55, "highest_NQR_line_MHz": 1.66}, "O4": {"Vzz_1e21_V_per_m2": 9.12, "asymmetry": 0.17, "isotope": "17O", "quadrupole_coupling_size_MHz": 5.64, "highest_NQR_line_MHz": 1.68}, "O5": {"Vzz_1e21_V_per_m2": 8.98, "asymmetry": 0.11, "isotope": "17O", "quadrupole_coupling_size_MHz": 5.56, "highest_NQR_line_MHz": 1.66}, "O6": {"Vzz_1e21_V_per_m2": 8.95, "asymmetry": 0.07, "isotope": "17O", "quadrupole_coupling_size_MHz": 5.54, "highest_NQR_line_MHz": 1.66}, "O7": {"Vzz_1e21_V_per_m2": 9.05, "asymmetry": 0.17, "isotope": "17O", "quadrupole_coupling_size_MHz": 5.6, "highest_NQR_line_MHz": 1.67}, "O8": {"Vzz_1e21_V_per_m2": 8.97, "asymmetry": 0.08, "isotope": "17O", "quadrupole_coupling_size_MHz": 5.55, "highest_NQR_line_MHz": 1.66}, "O9": {"Vzz_1e21_V_per_m2": 8.96, "asymmetry": 0.06, "isotope": "17O", "quadrupole_coupling_size_MHz": 5.55, "highest_NQR_line_MHz": 1.66}, "O10": {"Vzz_1e21_V_per_m2": 8.97, "asymmetry": 0.12, "isotope": "17O", "quadrupole_coupling_size_MHz": 5.55, "highest_NQR_line_MHz": 1.66}, "O11": {"Vzz_1e21_V_per_m2": 9.01, "asymmetry": 0.08, "isotope": "17O", "quadrupole_coupling_size_MHz": 5.58, "highest_NQR_line_MHz": 1.67}, "O12": {"Vzz_1e21_V_per_m2": 8.89, "asymmetry": 0.06, "isotope": "17O", "quadrupole_coupling_size_MHz": 5.5, "highest_NQR_line_MHz": 1.65}}}, "ground_state": {"method": "r²SCAN+U", "program": "dft", "energy_above_hull_meV_per_atom": 0, "magnetic_order": "ferromagnetic"}, "notes_on_the_results": {"notes": ["At V1, V2, P1, P2, P3, O1, O2, O3, O4, O5, O6, O7, O8, O9, O10, O11 and O12, a coarser mesh of k-points may change the gradient by up to a quarter, or by 0.04 × 10²¹ V/m² where it is small.", "Where the asymmetry is near 1, Vzz's sign and axis say little.", "The remaining notes are on the crystal's structure and ground state.", "The crystal's relaxation began in space group R-3c with 42 atoms in the primitive cell, and didn't keep that symmetry.", "The electrons with a U may settle in several states, and this is the lowest that a search found in this cell.", "The ground state's Fermi level lies about 0.2 eV above a gap of about 0.4 eV, with 2 electrons between them for every 42 atoms, and about 0.1 eV below a gap of about 2.4 eV, with 2 holes between them for every 42 atoms. A functional without exact exchange, or a high symmetry, can spread out a carrier that the real crystal traps.", "The crystal comes out as a metal with its U, which suits insulators: a U favours moments, and an order of charges or orbitals that would open a gap can be missed."]}, "run_times": {"this_property": ["r²SCAN+U single point with electric field gradients, 2 runs (42 atoms, spin-polarised): 5.9 min (120 k-points) and 8.9 min (192 k-points) on 16 vCPUs (Intel Xeon)."]}}